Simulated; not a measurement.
{"formula": "Nb7Zn6", "space_group": "R-3m", "property": "orbital make-up of the electronic states", "method": {"name": "r²SCAN, with Löwdin's projections of the states", "program": "our DFT code", "known_error": "In our tests on 61 crystals, our DFT code and VASP agreed within 0.05 eV on a centre and 1 point on a share nine times in ten, but another choice of orbitals often changes a share by 10 to 60% of itself, and typically moves a centre by 0.1 eV, or by 0.3 for an early metal's d and 0.7 for a metal's p."}, "notes": ["Our DFT code projects the states on free atoms' orbitals, made orthogonal by Löwdin's method, and our own script averages over energy, so counts and shares are approximate.", "A shell's centre is the mean energy of the middle 80% of its filled states, over all its element's atoms, and its marks are the means around their 10% and 90% points. Its count includes its share of the bonds, so a formally empty shell has one too.", "In our tests against measurement (in arXiv:1505.05245 and arXiv:2007.11150), r²SCAN put the d states of Zn and Cd 1.6 to 3.2 eV too high.", "Energies are from the Fermi level, and states are counted down to −17 eV. A shell may have gaps between its marks, so its centre is a mean and needn't be a level. Weight in a distant band can pull a mark far out, and the centre too.", "Densities of states are of both spins, and are converged to about 5%, except beside narrow peaks and in dips. Those at the Fermi level are averaged over about 0.1 eV, so beside a steep edge they take in its tail.", "The rest of the states lies in shells that aren't named, such as most elements' outer s, or in no orbital, as between the atoms. Most metals' empty p shells aren't projected on, so their neighbours' counts and shares take in part of that weight."], "values": {"filled_shells": {"Nb 4d": {"electrons_per_atom": 4.5, "centre_eV": -1.87, "lower_mark_eV": -4.6, "upper_mark_eV": -0.5}, "Zn 3d": {"electrons_per_atom": 9.9, "centre_eV": -7.41, "lower_mark_eV": -8.0, "upper_mark_eV": -6.9}}, "states_at_the_fermi_level_per_eV_per_atom": 0.39, "mean_states_per_eV_per_atom_in_ranges_from_the_fermi_level": {"−1.5 to 0 eV": 0.82, "−0.3 to 0 eV": 0.51, "0 to 0.3 eV": 0.46, "0 to 1.5 eV": 0.63}, "shares_at_the_fermi_level_percent": {"Nb 4d": 84, "Zn 3d": 2, "the rest": 14}, "states_at_the_fermi_level_per_eV_per_atom_of_its_element": {"Nb 4d": 0.62, "Zn 3d": 0.014}}, "structure": {"cell": {"a": 5.075, "c": 27.883}, "sites": [["Nb", "3a", 0, 0, 0], ["Nb", "6c", 0, 0, 0.1675], ["Nb", "6c", 0, 0, 0.3487], ["Nb", "6c", 0, 0, 0.4562], ["Zn", "18h", 0.1638, 0.8362, 0.7456]], "relaxed_in": "r²SCAN", "starting_structure": "a calculated one from the Open Quantum Materials Database"}, "ground_state": {"method": "r²SCAN", "program": "our DFT code", "energy_above_hull_meV_per_atom": 45, "magnetic_order": "none"}, "notes_on_the_results": {"notes": ["Within 1.5 eV of the Fermi level the density of states, per eV and atom and averaged over about 0.1 eV, is highest (1.13) at the lower end of that range. Within 1.5 eV of the Fermi level it is lowest (0.37) at +0.05 eV."]}, "run_times": {"this_property": ["Our DFT code, r²SCAN single point with density of states (13 atoms, 8×8×8 k-mesh, 15×15×15 k-mesh for the density of states): 43 s on 16 vCPUs (AMD EPYC)."]}}